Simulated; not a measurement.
{"series": "Ions by the loss of PH3 from Al(PH3)X2, in the gas", "what_changes": "the ligand X", "about": "These values are gathered from the members' own records, and the series may have further members that aren't given here. A pair of members is compared in the methods that have both. The methods disagree on it if two put it in opposite orders, each by more than any stated margin, and it's otherwise too close to tell if one is within that margin. Signs are counted likewise. A percentage is null where the mean size is within the margin. Agreement between methods doesn't show that they're right.", "quantities": [{"quantity": "the threshold at 0 K of dissociative ionisation, in eV", "methods_and_checks": ["A threshold is the least energy that an electron has to bring for the parts at rest, with no barrier or resonance calculated, and a negative one means that the step gives out energy. Single points in PySCF, in a triple-zeta basis with diffuse functions (quadruple zeta for CCSD(T)), on ωB97X-D3(BJ) structures, with a shared spin–orbit shift and, unless the value is vertical, zero-point energy. A member may never have been made. Each ion has the lowest form that any start reached. Other isomers weren't searched for, and may lie lower. The check that follows covers only the members that are marked as within it. On 16 measured thresholds of dissociative ionisation (of halomethanes, three hydrides and three carbonyls), ωB97M-V is off by a mean of 0.25 eV (2.1%), which passes the limit of 3% that was set beforehand, as do its trends."], "members": [{"member": "e⁻ + AlH2(PH3) → AlH2⁺ + PH3 + 2 e⁻ (X = H)", "ωB97M-V": 7.46, "PBE0-D3(BJ)": 7.9, "r²SCAN-D4": 7.98, "B2GP-PLYP-D3(BJ)": 7.63, "CCSD(T)": 7.66}, {"member": "e⁻ + AlMe2(PH3) → AlMe2⁺ + PH3 + 2 e⁻ (X = Me)", "ωB97M-V": 6.32, "PBE0-D3(BJ)": 6.7, "r²SCAN-D4": 6.78, "B2GP-PLYP-D3(BJ)": 6.51, "CCSD(T)": 6.57}, {"member": "e⁻ + AlCl2(PH3) → AlCl2⁺ + PH3 + 2 e⁻ (X = Cl)", "ωB97M-V": 8.19, "PBE0-D3(BJ)": 8.56, "r²SCAN-D4": 8.55, "B2GP-PLYP-D3(BJ)": 8.37, "CCSD(T)": 8.34}], "agreement": {"margin": 0.05, "all methods": {"on_each_member's_sign": {"agree": 3, "disagree": 0}, "on_each_pair's_order": {"agree": 3, "disagree": 0}}, "PBE0-D3(BJ) against ωB97M-V": {"on_each_member's_sign": {"agree": 3, "disagree": 0}, "on_each_pair's_order": {"agree": 3, "disagree": 0}, "mean_difference": 0.397, "mean_absolute_difference_as_percent_of_the_mean_size": 5.4, "mean_absolute_difference_in_changes_between_members_as_percent_of_their_mean_size": 3.7}, "r²SCAN-D4 against ωB97M-V": {"on_each_member's_sign": {"agree": 3, "disagree": 0}, "on_each_pair's_order": {"agree": 3, "disagree": 0}, "mean_difference": 0.447, "mean_absolute_difference_as_percent_of_the_mean_size": 6.1, "mean_absolute_difference_in_changes_between_members_as_percent_of_their_mean_size": 8.6}, "B2GP-PLYP-D3(BJ) against ωB97M-V": {"on_each_member's_sign": {"agree": 3, "disagree": 0}, "on_each_pair's_order": {"agree": 3, "disagree": 0}, "mean_difference": 0.18, "mean_absolute_difference_as_percent_of_the_mean_size": 2.5, "mean_absolute_difference_in_changes_between_members_as_percent_of_their_mean_size": 1.1}, "CCSD(T) against ωB97M-V": {"on_each_member's_sign": {"agree": 3, "disagree": 0}, "on_each_pair's_order": {"agree": 3, "disagree": 0}, "mean_difference": 0.2, "mean_absolute_difference_as_percent_of_the_mean_size": 2.7, "mean_absolute_difference_in_changes_between_members_as_percent_of_their_mean_size": 5.3}}}, {"quantity": "the threshold at 0 K of dissociative attachment, with the electron on what remains, in eV", "methods_and_checks": ["A threshold is the least energy that an electron has to bring for the parts at rest, with no barrier or resonance calculated, and a negative one means that the step gives out energy. Single points in PySCF, in a triple-zeta basis with diffuse functions (quadruple zeta for CCSD(T)), on ωB97X-D3(BJ) structures, with a shared spin–orbit shift and, unless the value is vertical, zero-point energy. A member may never have been made. Each ion has the lowest form that any start reached. Other isomers weren't searched for, and may lie lower. Thresholds of attachment aren't checked against measurements."], "members": [{"member": "e⁻ + AlH2(PH3) → AlH2⁻ + PH3 (X = H)", "ωB97M-V": -0.61, "PBE0-D3(BJ)": -0.31, "r²SCAN-D4": -0.23, "B2GP-PLYP-D3(BJ)": -0.35, "CCSD(T)": -0.55}, {"member": "e⁻ + AlMe2(PH3) → AlMe2⁻ + PH3 (X = Me)", "ωB97M-V": -0.6, "PBE0-D3(BJ)": -0.27, "r²SCAN-D4": -0.2, "B2GP-PLYP-D3(BJ)": -0.4, "CCSD(T)": -0.59}, {"member": "e⁻ + AlCl2(PH3) → AlCl2⁻ + PH3 (X = Cl)", "ωB97M-V": -1.97, "PBE0-D3(BJ)": -1.61, "r²SCAN-D4": -1.5, "B2GP-PLYP-D3(BJ)": -1.69, "CCSD(T)": -1.83}], "agreement": {"margin": 0.05, "all methods": {"on_each_member's_sign": {"agree": 3, "disagree": 0}, "on_each_pair's_order": {"agree": 2, "disagree": 0, "too_close_to_tell": 1}}, "PBE0-D3(BJ) against ωB97M-V": {"on_each_member's_sign": {"agree": 3, "disagree": 0}, "on_each_pair's_order": {"agree": 2, "disagree": 0, "too_close_to_tell": 1}, "mean_difference": 0.33, "mean_absolute_difference_as_percent_of_the_mean_size": 31.1, "mean_absolute_difference_in_changes_between_members_as_percent_of_their_mean_size": 4.4}, "r²SCAN-D4 against ωB97M-V": {"on_each_member's_sign": {"agree": 3, "disagree": 0}, "on_each_pair's_order": {"agree": 2, "disagree": 0, "too_close_to_tell": 1}, "mean_difference": 0.417, "mean_absolute_difference_as_percent_of_the_mean_size": 39.3, "mean_absolute_difference_in_changes_between_members_as_percent_of_their_mean_size": 6.6}, "B2GP-PLYP-D3(BJ) against ωB97M-V": {"on_each_member's_sign": {"agree": 3, "disagree": 0}, "on_each_pair's_order": {"agree": 2, "disagree": 0, "too_close_to_tell": 1}, "mean_difference": 0.247, "mean_absolute_difference_as_percent_of_the_mean_size": 23.3, "mean_absolute_difference_in_changes_between_members_as_percent_of_their_mean_size": 5.8}, "CCSD(T) against ωB97M-V": {"on_each_member's_sign": {"agree": 3, "disagree": 0}, "on_each_pair's_order": {"agree": 2, "disagree": 0, "too_close_to_tell": 1}, "mean_difference": 0.07, "mean_absolute_difference_as_percent_of_the_mean_size": 6.6, "mean_absolute_difference_in_changes_between_members_as_percent_of_their_mean_size": 9.5}}}]}